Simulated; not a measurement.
{"formula": "BaCrF4", "space_group": "I4/mcm", "property": "surface energy and band edges", "of": {"face": "(1 0 1)", "termination": "half a plane of Cr, with F at 0.23 Å beneath it as cut"}, "method": {"name": "r²SCAN+U (U = 1 eV on Cr) on a slab, with HSE06 for the band edges that are marked so", "program": "dft", "known_error": "Magnets with a gap are untested, and on ten faces of other crystals ionisation energies were on average 0.8 eV too low in r²SCAN and 0.4 eV off in HSE06, and up to 1.7 and 1.1 too low. No slab in those tests had a U."}, "notes": ["The slab was started in the crystal's magnetic order, and no other was tried at the face.", "The band edges are the crystal's own, and leave out the face's states in the gap.", "The moments are sizes, for each element's outermost atoms, however deep those lie. Each is within a sphere whose radius is about 0.4 of its atom's shortest bond, so a change in that bond at the face changes the value by that alone.", "The cut leaves half of one plane on each side, and a face that ends in a whole plane can have very different values.", "The cut breaks 10.4 Ba–F (2.66 Å) and 5.2 Cr–F (1.96 Å) bonds per nm², for the two new faces together.", "The slab is bare and stoichiometric. A learned potential (PET-OMat) chose its cut and starting positions, from which r²SCAN+U relaxed it, with its middle held. A reconstruction may have been missed.", "The remaining notes are on the crystal's structure and ground state.", "In our tests on five chlorides and bromides, the gap in r²SCAN with a U was up to 1.5 eV too narrow. We have tested no fluoride, whose gap may be several eV too narrow.", "r²SCAN+U can choose the wrong magnetic order, or give one to a crystal that really has none."], "caution": "Some of these results are doubtful; see the notes after them.", "values": {"surface_energy_J_per_m2": 0.59, "ionisation_energy_eV": 4.65, "electron_affinity_eV": 1.46, "ionisation_energy_hse06_eV": 5.45, "electron_affinity_hse06_eV": 1.18, "gap_at_face_eV": 2.94, "filled_surface_states_above_valence_top_eV": 0.25, "tensile_surface_stress_averaged_over_directions_N_per_m": -0.3, "outer_atoms_move_out_from_slab_middle_A": {"Cr": -1.11}, "moment_within_spheres_of_topmost_atoms_μB": {"Cr": 2.92}, "their_moment_within_spheres_in_the_crystal_μB": {"Cr": 3.04}}, "structure": {"cell": {"a": 6.016, "c": 11.216}, "sites": [["Ba", "4a", 0, 0, 0.25], ["Cr", "4d", 0, 0.5, 0], ["F", "16l", 0.1654, 0.6654, 0.122]], "relaxed_in": "r²SCAN+U (U = 1 eV on Cr)", "starting_structure": "a guess, made by putting other elements into another crystal's structure, and relaxing or resizing it with learned potentials", "slab": {"atoms": 72, "thickness_A": 15.9, "surface_cell": {"a": 7.04, "b": 11.04, "gamma": 99.9}}}, "ground_state": {"method": "r²SCAN+U", "program": "dft", "energy_above_hull_meV_per_atom": 50, "magnetic_order": "ferromagnetic", "kind_of_order_is_decided_in_this_method": false}, "notes_on_the_results": {"notes": ["Relaxing forms new Cr–F bonds of 1.92 Å in place of severed ones.", "It moves Cr atoms by up to 1.4 Å, so the values are of a face that has rearranged, and may no longer end as it was cut.", "In HSE06 the crystal and the slab may have their open shells in different states, so its band edges are less sure.", "In the slab's middle, the orbitals that have a U started from the crystal's own filling. Near its faces they went on from a thinner slab's, which had started from that too. The free atoms were slightly shaken. Some or all of the outer Cr ions ended in another filling than the crystal's. The outer ions' other fillings weren't searched, and one may lie lower.", "Another cut of this face gives 0.53 J/m², as the mean of its two sides.", "The remaining notes are on the crystal's structure and ground state.", "The lowest calculated mixture of competing phases rests on the fitted energy of Cr, with which that metal's compounds are usually off by 0.1 eV for each of its atoms, and seldom by over 0.3. Alloys and other metal-rich compounds of Cr are left out in r²SCAN+U, and one of them might lower the mixture.", "The magnetic order is undecided, since the lowest states are too close to rank with confidence.", "The gap depends on the order: in r²SCAN+U and on the same k-points, another state, with opposed spins and no net moment, has a gap that is 0.21 eV wider."]}, "run_times": {"this_property": ["The learned potential PET-OMat, first guess at the structure, which DFT may not use (12 atoms): 9 s on 4 vCPUs (AMD EPYC).", "The learned potential PET-OMat, screening and relaxations of candidate slabs, 3 runs (at most 96 atoms): from 48 s (1 face) to 7.2 min (12 faces) on 16 vCPUs (AMD EPYC), summing to 9.3 min.", "r²SCAN+U relaxation in a fixed cell, 12 runs (spin-polarised): from 24 s (12 atoms, 60 k-points, 4 steps) to 6.7 min (72 atoms, 6 k-points, cell with vacuum, 6 steps) on 16 vCPUs (Intel Xeon), summing to 21 min.", "r²SCAN+U single point, 5 runs (spin-polarised): from 21 s (12 atoms, 64 k-points) to 60 s (24 atoms, 4 k-points, cell with vacuum) on 4 vCPUs (Intel Xeon), summing to 3.4 min.", "r²SCAN+U single point, 12 runs (spin-polarised): from 20 s (24 atoms, 30 k-points) to 3.4 min (72 atoms, 8 k-points, cell with vacuum) on 16 vCPUs, summing to 15 min.", "r²SCAN+U single point with band energies, 4 runs (spin-polarised, cell with vacuum): from 3.5 min (36 atoms, 16 k-points, bands at 20 k-points) to 6.2 min (72 atoms, 6 k-points, bands at 17 k-points) on 16 vCPUs (Intel Xeon), summing to 19 min.", "r²SCAN+U single point with band energies, 2 runs (12 atoms, bands at 1 k-point, spin-polarised): 13 s (3×3×3 k-mesh) and 15 s (32 k-points) on 4 vCPUs (Intel Xeon).", "HSE06 single point with band energies (12 atoms, 3×3×3 k-mesh, bands at 3 k-points, spin-polarised): 22 s on 16 vCPUs (Intel Xeon).", "HSE06 single point, 4 runs (4 k-points, spin-polarised, cell with vacuum): from 10 min (24 atoms) to 2.2 h (48 atoms) on 16 vCPUs (Intel Xeon), summing to 4.0 h.", "Together these used 81 vCPU-hours.", "These runs were for 4 cuts of its faces together."]}}